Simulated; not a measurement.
{"formula": "C11H16N2O6Zn", "space_group": "P1", "property": "refractive index and optical absorption", "method": {"name": "r²SCAN+rVV10 by independent particles, moved to HSE06's gap, without excitons, local fields, phonons or spin–orbit coupling", "program": "dft", "known_error": "In our tests on 54 crystals with direct gaps over 1.2 eV, it missed the refractive index measured below the gap by 3% on average, while Abbe numbers were about a quarter too high, and absorption near the edge was often only half the measured."}, "notes": ["Local fields would lower the index and the absorption most for light polarised perpendicular to its chains.", "Coordinates of k are in the reciprocal axes of the conventional cell.", "The remaining notes are on the crystal's structure and ground state.", "The gap in r²SCAN+rVV10 is typically 20 to 30% too narrow, by our tests."], "values": {"refractive_index_at_long_wavelengths": 1.66, "electronic_permittivity": 2.75, "refractive_index_at_589_nm": 1.68, "refractive_index_at_589_nm_by_polarisation": {"at 10° from b": 1.55, "at 16° from c": 1.71, "at 43° from a": 1.77}, "birefringence_at_long_wavelengths": 0.206, "birefringence_at_589_nm": 0.222, "abbe_number": 43, "onset_of_direct_absorption_at_1_per_μm_eV": 5.35, "onset_above_band_gap_eV": 0.04, "onset_of_direct_absorption_at_10_per_μm_eV": 5.87, "direct_absorption_at_589_nm_per_μm": 0, "efficiency_of_an_ideal_solar_cell_0.5_μm_thick_by_direct_absorption_percent": 0.0}, "structure": {"cell": {"a": 6.108, "b": 6.914, "c": 8.677, "alpha": 101.89, "beta": 104.39, "gamma": 112.24}, "sites": [["N", "1a", -0.0018, 0.0041, 0], ["N", "1a", 0.3488, 0.6954, 0.3934], ["H", "1a", 0.0405, 0.2438, 0.8786], ["H", "1a", 0.113, 0.57, 0.2154], ["H", "1a", 0.1634, 0.0605, 0.8185], ["H", "1a", 0.1299, 0.6432, 0.5428], ["H", "1a", 0.1507, 0.2295, 0.3344], ["H", "1a", 0.1828, -0.0161, 0.3172], ["H", "1a", 0.3468, 0.2976, 0.1199], ["H", "1a", 0.4494, 0.6494, 0.9764], ["H", "1a", 0.4438, 0.4433, 0.8469], ["H", "1a", 0.4912, 0.8565, 0.8123], ["H", "1a", 0.598, 0.7632, 0.2665], ["H", "1a", 0.6519, 0.1971, 0.4224], ["H", "1a", 0.6343, 0.436, 0.4053], ["H", "1a", 0.8255, 0.3774, 0.1152], ["H", "1a", 0.8781, 0.047, 0.047], ["H", "1a", 0.9843, 0.9833, 0.5288], ["Zn", "1a", 0.8973, 0.6668, 0.9552], ["C", "1a", 0.0028, 0.0694, 0.8477], ["C", "1a", 0.2594, 0.1303, 0.1265], ["C", "1a", 0.2671, 0.1494, 0.307], ["C", "1a", 0.3218, 0.7217, 0.5435], ["C", "1a", 0.414, 0.0128, 0.0811], ["C", "1a", 0.5257, 0.8408, 0.6951], ["C", "1a", 0.5385, 0.2856, 0.4332], ["C", "1a", 0.5675, 0.3587, 0.6169], ["C", "1a", 0.5835, 0.7883, 0.3906], ["C", "1a", 0.7698, 0.9348, 0.6924], ["C", "1a", 0.7973, 0.908, 0.5356], ["O", "1a", 0.2934, 0.8041, 0.0074], ["O", "1a", 0.3779, 0.2915, 0.6587], ["O", "1a", 0.5334, 0.5532, 0.9646], ["O", "1a", 0.6474, 0.1225, 0.1212], ["O", "1a", 0.795, 0.4906, 0.7182], ["O", "1a", 0.9667, 0.4939, 0.1023]], "relaxed_in": "r²SCAN+rVV10", "starting_structure": "a measured one from the Crystallography Open Database"}, "ground_state": {"method": "r²SCAN+rVV10", "program": "dft", "energy_above_hull_meV_per_atom": 128, "magnetic_order": "none"}, "notes_on_the_results": {"notes": ["Every transition is moved up by 1.23 eV, which makes the least direct gap 5.34 eV, as in HSE06. The band gap in HSE06 is 5.31 eV, and without phonons nothing is absorbed between the two.", "The transition across r²SCAN+rVV10's least direct gap, at the zone-boundary point k = (0.5, −0.5, 0), is weak: its Kane energy 2|p|²/m is 0.01 eV, as a mean over polarisations. The first transition at that point whose mean Kane energy is 1 eV or more lies 1.24 eV higher.", "Some polarisation reaches 1 per μm at 5.34 eV, and at 5.57 eV all of them do, a spread of 0.23 eV. The first polarisation lies at 49° from c and the last at 25° from b, 82° apart.", "Up to 12 eV, the mean ε₂, smoothed, has peaks of 2.1 at 6.2 eV, 3.0 at 6.7 eV and 2.4 at 8.0 eV.", "The onsets share the error of HSE06's gap. In our tests on crystals other than halides to which it gave 4 to 6 eV, HSE06 missed 14 measured band gaps by 0.4 eV on average, nearly always too narrow, and 28 edges of absorption by as much, either way."]}, "run_times": {"this_property": ["HSE06 single point with band energies (36 atoms, 18 k-points, bands at 7 k-points): 39 s on 16 vCPUs (AMD EPYC).", "r²SCAN+rVV10 single point with independent-particle optics, 2 runs (36 atoms, 60 k-points): 28 s (1 k-point for the optics, 53 empty bands) and 2.9 min (81 empty bands) on 16 vCPUs (AMD EPYC).", "Together these used 64 vCPU-minutes."]}}